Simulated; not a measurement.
{"formula": "Tl2USnSe4", "space_group": "P2/m", "property": "Mössbauer parameters", "of": {"nucleus": "119Sn"}, "method": {"name": "r²SCAN+rVV10", "program": "dft", "known_error": "In our tests its isomer shifts missed 27 measured ones by 0.12 mm/s on average, and its splittings were typically a quarter off, and too large for tin(II)."}, "notes": ["The parameters are for atoms at rest. Velocities are for the γ ray of 23.87 keV. The splitting has the sign of eQVzz, for the excited level's tabulated quadrupole moment Q of −132 mb (Stone, IAEA, INDC(NDS)-0833, 2021).", "The hyperfine field rests on the calculated magnetic order, leaves out its orbital and dipolar parts, and isn't given as a value. At Sb in Pd₂MnSb it was 15% too large (Phys. Rev. C 13, OSTI 7362589).", "The isomer shift is against CaSnO₃ or SnO₂, from the density at the nucleus by a straight line that is fitted to the measured shifts of 27 sites. How well it ranks similar crystals hasn't been tested.", "Spin–orbit coupling is left out, which can move the gradients at and beside Tl, U and Sn. In our tests it moved some heavy elements' by next to nothing, and Bi's in Bi₂Se₃ by over half.", "The gradients are those of the magnetic state, whose order, uneven filling of the orbitals or slight distortion can give a site a gradient or an asymmetry that the structure's symmetry forbids.", "The remaining notes are on the crystal's structure and ground state.", "A partly filled 5f shell has several states in r²SCAN, and a calculation can end in one that is up to 0.1 eV per atom above the lowest, with another gap and another ranking of the magnetic orders.", "The ground state's moments on uranium are the spins alone, without the orbital moments that spin–orbit coupling brings. The real moments on uranium, and their order, may be quite different, or they may vanish.", "r²SCAN puts the filled 5f levels of uranium too high and the empty ones too low, so the real gap may be much wider than r²SCAN's. The ground state leaves out spin–orbit coupling, which may narrow or close its gap.", "r²SCAN+rVV10 can choose the wrong magnetic order, or give one to a crystal that really has none."], "caution": "The crystal's structure or ground state is in some doubt; see the notes after the results.", "structure": {"cell": {"a": 7.418, "b": 4.252, "c": 7.866, "beta": 107.58}, "sites": [["Tl", "1a", 0, 0, 0], ["Tl", "1e", 0.5, 0.5, 0], ["U", "1f", 0, 0.5, 0.5], ["Sn", "1g", 0.5, 0, 0.5], ["Se", "2m", 0.2255, 0, 0.7075], ["Se", "2n", 0.2455, 0.5, 0.2911]], "relaxed_in": "r²SCAN+rVV10", "starting_structure": "a calculated one from the Alexandria database"}, "values": {"sites": {"Sn": {"isomer_shift_mm_per_s": 3.8, "quadrupole_splitting_mm_per_s": -0.13, "Vzz_1e21_V_per_m2": 1.59, "asymmetry": 0.27, "Vzz_axis": "at 25° to its shortest bond (to Se)", "contact_hyperfine_field_T": null}}}, "ground_state": {"method": "r²SCAN+rVV10", "program": "dft", "energy_above_hull_meV_per_atom": 8, "magnetic_order": "ferromagnetic", "kind_of_order_is_decided_in_this_method": false}, "notes_on_the_results": {"notes": ["At Sn the calculation gives a contact hyperfine field of −24.5 T, counted as positive along the crystal's net spin moment.", "By Löwdin's projections, Sn's valence shell holds 1.90 s and 1.68 p electrons, of which the p orbital along the axis of Vzz holds 0.55 electrons, and the two across it 0.57 each on average. These counts move charge from anions to cations, so they compare only between sites with like neighbours, and to about 0.03 electron. In our tests an imbalance of under 0.2 electron followed the gradient poorly. In a few test crystals an s electron was worth about +3.6 mm/s of shift, and a p electron −0.4.", "The remaining notes are on the crystal's structure and ground state.", "The magnetic order is undecided, since the states that were compared may fill their orbitals differently."]}, "run_times": {"this_property": ["r²SCAN+rVV10 single point with electric field gradients (8 atoms, 168 k-points, spin-polarised): 33 s on 16 vCPUs (Intel Xeon).", "r²SCAN+rVV10 single point (8 atoms, 168 k-points, spin-polarised): 58 s on 16 vCPUs (Intel Xeon).", "Together these used 24 vCPU-minutes."]}}